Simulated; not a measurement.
{"material": "amorphous Hf₆₄Ti₃₆ oxide", "nominal_atomic_percent": {"Hf": 21.33, "O": 66.67, "Ti": 12.0}, "how_its_cells_were_made": "The learned potential PET-MAD-S 1.6 cooled 6 melts of about 100 atoms (starting temperature 4100 to 4300 K) at 90 to 95 K/ps, with its pressure corrected to DFT's, to 45% of their starting temperature, and then to 300 K in a few ps. VASP, in r²SCAN+rVV10 without spin, then relaxed each glass's atoms and volume at 0 K. Springs kept the hot anions from pairing. So fast a quench leaves more disorder than a real glass has, and the composition may really crystallise or unmix.", "cell": "Number 2 of 6. One cell's values scatter about the glass's.", "atoms_in_the_cell": {"Hf": 21, "O": 66, "Ti": 12}, "structure": {"method": "A learned potential's quench, last relaxed in r²SCAN+rVV10 by our DFT code.", "cubic_cell_side_angstrom": 10.702, "positions_angstrom": {"Hf": [[5.49, 0.77, 2.15], [9.83, 8.09, 4.99], [8.27, 5.72, 7.34], [7.74, 0.02, 5.36], [4.17, 5.93, 3.91], [10.42, 10.66, 7.33], [4.62, 2.12, 9.75], [4.99, 3.96, 1.76], [7.53, 9.02, 2.23], [7.77, 6.12, 3.5], [6.09, 3.58, 4.98], [7.68, 2.51, 7.59], [2.24, 7.72, 5.37], [3.19, 7.21, 0.76], [9.51, 3.0, 5.1], [4.84, 7.03, 7.63], [2.33, 3.44, 4.48], [10.53, 1.53, 10.16], [2.55, 1.6, 7.21], [0.76, 7.05, 8.4], [6.94, 6.42, 10.35]], "O": [[1.6, 8.35, 1.65], [2.0, 5.66, 0.48], [7.37, 8.52, 10.11], [2.33, 7.69, 9.59], [5.94, 9.72, 5.95], [6.99, 1.96, 5.64], [8.33, 6.65, 5.44], [3.75, 1.13, 0.97], [8.62, 9.37, 3.9], [6.32, 2.95, 9.05], [4.19, 5.14, 8.03], [10.19, 0.91, 1.31], [9.56, 10.34, 9.28], [4.24, 4.22, 5.42], [8.55, 3.14, 1.32], [8.89, 1.37, 4.0], [5.74, 9.41, 1.35], [1.54, 0.46, 2.87], [9.8, 6.97, 3.15], [7.68, 6.96, 1.56], [6.0, 5.06, 3.52], [0.42, 3.32, 4.1], [0.87, 9.11, 8.17], [0.35, 7.1, 6.31], [1.22, 0.35, 6.06], [3.44, 7.77, 3.63], [1.45, 5.12, 8.49], [8.14, 4.97, 9.48], [3.58, 9.3, 0.19], [4.66, 1.59, 7.38], [9.12, 9.46, 6.33], [5.48, 2.46, 3.25], [3.85, 3.75, 0.14], [6.32, 10.36, 3.71], [3.88, 10.27, 3.11], [9.32, 7.31, 8.36], [5.96, 2.34, 0.73], [6.38, 7.78, 3.63], [7.16, 0.44, 7.6], [0.92, 8.96, 4.5], [4.8, 7.11, 5.64], [2.89, 2.76, 8.88], [6.47, 4.8, 0.65], [6.69, 6.62, 8.2], [7.53, 0.4, 1.65], [3.33, 4.17, 2.95], [1.89, 3.43, 6.5], [8.79, 2.32, 9.4], [0.8, 3.15, 0.0], [8.18, 4.19, 4.2], [9.25, 3.96, 6.92], [1.44, 10.69, 10.64], [3.39, 9.45, 5.51], [9.39, 9.02, 1.13], [10.51, 7.33, 10.44], [3.17, 10.61, 8.28], [3.02, 1.61, 4.99], [5.02, 7.18, 10.23], [2.69, 7.03, 7.24], [2.34, 5.66, 5.0], [4.41, 6.07, 1.86], [5.02, 8.88, 8.33], [5.5, 0.22, 9.64], [9.26, 1.41, 6.51], [6.81, 4.31, 6.75], [0.76, 1.36, 8.37]], "Ti": [[2.11, 4.17, 10.11], [2.26, 10.66, 4.47], [7.56, 3.41, 10.5], [5.43, 9.18, 10.24], [2.55, 10.54, 1.5], [5.42, 10.62, 7.6], [2.75, 5.02, 7.03], [9.18, 8.67, 9.83], [10.62, 7.73, 1.53], [8.84, 1.55, 2.16], [5.01, 9.02, 4.37], [2.25, 9.58, 9.39]]}}, "density": {"method": "The volume that VASP's r²SCAN+rVV10 gave after the learned potential's quench.", "known_error": "It was 4% from the measured density (root mean square) in 45 oxide glasses and dense films.", "g_per_cm3": 7.29}, "thermal_conductivity": {"method": "Calculated by the harmonic theory of Allen and Feldman, in r²SCAN+rVV10 without spin, by our plane-wave PAW DFT code. That relaxed the cell's atoms again at its volume, to 0.003 eV/Å, and found its force constants by perturbation theory, at 500 eV and Γ. They were interpolated to 4×4×4 wavevectors, with the long-ranged forces of the Born charges. A mode's diffusivity sums its couplings to the others by the heat flux, and we gave that sum's delta function a Gaussian's standard deviation of 1.2 meV, which is four spacings of the lower half of the modes. The modes have Bose–Einstein statistics, and the structure is frozen at every temperature. Anharmonicity, the long free paths of sound waves, any electrons' heat and a film's interfaces are left out.", "known_error": "It usually reads low, and it failed its check on films. For about 55 bulk oxide glasses at room temperature, it gave a median 0.8 of the measured value, and 0.65 to 1.1 for eight in ten. About a quarter of those were measured as diffusivities, which we multiplied by our own heat capacities. For 19 oxide and nitride films the median was 0.8 too, but that range was 0.5 to 1.6, and it predicted the changes between one laboratory's films no better than assuming none. In–Zn and In–Ga–Zn oxides read 0.45 to 0.75, and no oxide of Hf or Zr could be checked. Other temperatures are nearly unchecked, and the cold values can be much lower still, as Si₃N₄'s was at 100 K.", "at_300_k_w_per_m_k": 0.803, "along_x_y_and_z_at_300_k_w_per_m_k": [0.74, 0.793, 0.876], "by_temperature_w_per_m_k": {"100 K": 0.367, "150 K": 0.522, "200 K": 0.644, "250 K": 0.736, "300 K": 0.803, "400 K": 0.889, "500 K": 0.938, "600 K": 0.968}}, "dielectric_response": {"method": "Perturbation theory in r²SCAN+rVV10 by our DFT code, on a shifted 2×2×2 mesh, with the ions' part from the harmonic modes at Γ. One soft mode can dominate that part in a cell.", "known_error": "These weren't themselves checked against measurements. In 356 oxide cells both constants were a median 2% above those of a method in VASP, whose static constant erred by about 25% against measured oxides. That one was 1.6 to 1.8 times too high for five of nine films with much La or Zr, and only 0.4 to 0.6 of the four highest measured constants, those of Nb₂O₅, SrTa₂O₆, LaLuO₃ and a bismuth borate.", "electronic_dielectric_constant": 4.59, "static_dielectric_constant": 20.5, "mean_born_charges_e": {"Hf": 5.13, "O": -2.49, "Ti": 4.73}}, "run_times": ["r²SCAN+rVV10 relaxation, perturbation theory with a field and Allen–Feldman sums in our DFT code (99 atoms): 809 s on 16 vCPUs (AMD EPYC)."]}